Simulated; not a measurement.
{"step": "Mo(NH3)F* → Mo(NH2)F* + H*", "face": "β-Mo₂N(001)", "about": "Part of a network of reactions for the thermal atomic layer deposition of Mo2N on itself. The slab was cut from the crystal at rev-vdW-DF2's lattice (a = 4.244, c = 7.987 Å), and is 10.3 Å thick, with its lowest 67% of atoms held and Mo and N outermost. In rev-vdW-DF2 it had the lowest surface energy of 12 endings with the film's own formula, of 8 low-index faces that aren't polar, each in its smallest cell. In rev-vdW-DF2's tests of this slab with Cl, CO and an adatom, a finer k-mesh than the energies' moved an energy of adsorption by up to 0.03 eV (1.3%), a wider cell (where the site was the same) by 0.01 eV (0.4%), and more held layers by 0.01 eV (0.6%), where the percentages are of those energies' mean size. In rev-vdW-DF2 3.5% of the bulk crystal's phonon modes are imaginary, down to 125i cm⁻¹, so it may distort, though this slab didn't. By that functional's static energies this ending would take up more N wherever the film is stable, so a lone fragment here binds to a face that would probably be partly covered. Vibrations are taken on a rigid slab, so by the reduced mass the stretch of a bond to one of its N, other than H's, can be a quarter or more too low. The film is taken to be this form of the crystal, though it may grow in another, or be amorphous.", "method": "Plane-wave PAW DFT in our DFT code. rev-vdW-DF2 made the structures and vibrations, from starts that learned potentials proposed, and r²SCAN+rVV10, optB88-vdW and RPBE are single points on those structures. optB88-vdW is close kin to rev-vdW-DF2, so their agreement shows little, and RPBE has no dispersion, so it binds large fragments too weakly. A star marks what is adsorbed. Each fragment is alone in its cell on a clean face, where a film that grows is crowded and rough. Energies are electronic, with no zero-point energy unless they say so. The slab is Mo72N36, with its lowest 72 atoms held, in a cell of 1.08 nm² by 27.5 Å, with a dipole correction. Its k-mesh is 2×2 shifted for structures and 3×3 shifted for energies, which are extrapolated from a Gaussian smearing of 0.2 eV. Each energy had a search for lower electronic states. rev-vdW-DF2's also tested for a magnet, and the other methods have spin only where it found one. Wavenumbers are with the slab held still, so by the reduced mass the stretch of a bond to one of its atoms is too low, by up to about half where that atom is much the lighter. Reactants and products are each at their lowest found, and apart, from runs that aren't among those timed here. Atoms count as bonded within 1.22 times the sum of their covalent radii plus 0.1 Å, and hollows of different stacking aren't told apart.", "search": "The learned potential PET-MAD began 18 scans and 40 guesses with the bonds half made, and refined the lowest, which it also tried at 24 other places. Another learned potential climbed from 32 copies of the lowest tops. DFT tried 3 of the lowest paths, and a lower one may exist. Moves between sites and conformers are taken to be faster than the step. One calculator jumped between all these structures, which is the likely cause of any warning on its trajectory's energy.", "known_errors": ["Against 15 barriers of small molecules on Ru, Rh, Ir and NiAl, derived from measurements (three are those of functionals that match molecular beams, one of them RPBE), the mean absolute error was 0.41 eV (46% of the mean size) in rev-vdW-DF2, 0.50 (55%) in r²SCAN+rVV10, 0.35 (39%) in optB88-vdW and 0.16 (18%) in RPBE. On average rev-vdW-DF2 put the 7 from the gas 0.56 eV (77%) too low, the 5 splittings on the surface 0.29 eV (31%) too low and the 3 recombinations 0.28 eV (22%) too high. In rev-vdW-DF2, 29 differences between them of over 0.2 eV (0.87 on average) were 58% off, and 86% had the right sign. So rev-vdW-DF2 missed our pass mark (0.2 eV and 25%, with differences under 50% off and 85% right in sign). RPBE met it. Trends between faces are barely tested. No measured case had a halogen, a precursor or a large ligand, or was on Mo or a silicide.", "In all 26 whole reactions that were checked against tabulated enthalpies (of metal halides, carbonyls and RuO₄), all four methods put the way from the gaseous precursor to the film too far uphill, by a mean 1.6 to 1.9 eV a molecule (47% to 57% of the mean size). Their spread doesn't show this error, and how it's shared among the steps is unknown.", "A random 162 steps were searched again on PET-MAD alone, about three times as hard and from another seed. In rev-vdW-DF2 its top was over 0.1 eV lower (about 14% of a typical barrier) in 24, and that much higher in 11. Only 10 of the lower ones were converged saddles that lead to the products, and those were at most 0.5 eV lower.", "As a test of the program alone, VASP made r²SCAN+rVV10 single points on the same structures for 1099 steps of smaller fragments without spin. Its barriers differed from our DFT code's by a mean 0.004 eV (0.6% of their mean size), and by at most 0.03."], "outcome": "The top is a saddle that was converged on DFT's forces, with a negative curvature along its mode. DFT relaxations from its two sides gave the structures before and after it. Those could stop at 0.05 eV/Å, so either may be a shelf and no true minimum.", "top_above_the_reactants_eV": {"rev-vdW-DF2": 0.59, "r²SCAN+rVV10": 0.71, "optB88-vdW": 0.57, "RPBE": 0.8, "range": "0.23 eV, 34% of their mean size (0.14 eV without RPBE)"}, "reaction_energy_eV": {"rev-vdW-DF2": -1.14, "r²SCAN+rVV10": -1.12, "optB88-vdW": -1.17, "RPBE": -0.9, "range": "0.27 eV, 25% of their mean size (0.05 eV without RPBE)", "signs": "agree"}, "rates": {"about": "By transition-state theory, at kT/h over the highest in free energy of the top and the two sides, with no tunnelling, diffusion or count of equivalent paths. Where two fragments meet, a constant is per site, and is to be multiplied by both coverages. The adsorbate's atoms vibrate harmonically on a rigid slab, with imaginary modes and those under 50 cm⁻¹ raised to that, which understates the entropy of what is loosely bound.", "°C": [200, 300, 400], "forward": {"rev-vdW-DF2_zero_point_change_to_the_top_eV": -0.16, "rev-vdW-DF2_prefactor_over_the_top_at_300_°C_per_s": "3.3e+11", "log10_rate_constant_per_s": {"rev-vdW-DF2": [6.9, 7.7, 8.3], "r²SCAN+rVV10": [5.6, 6.6, 7.4], "optB88-vdW": [7.2, 7.9, 8.5], "RPBE": [4.6, 5.8, 6.7], "range": [2.6, 2.1, 1.8], "range_without_RPBE": [1.6, 1.3, 1.1]}}, "backward": {"rev-vdW-DF2_zero_point_change_to_the_top_eV": 0.02, "rev-vdW-DF2_prefactor_over_the_top_at_300_°C_per_s": "1.5e+13", "log10_rate_constant_per_s": {"rev-vdW-DF2": [-5.5, -2.2, 0.1], "r²SCAN+rVV10": [-6.5, -3.1, -0.6], "optB88-vdW": [-5.5, -2.2, 0.1], "RPBE": [-5.2, -1.9, 0.3], "range": [1.3, 1.2, 0.9], "range_without_RPBE": [1.0, 0.9, 0.7]}}}, "in_rev-vdW-DF2": {"apart": {"Mo(NH3)F*": "Mo to 5 Mo; F to 1 Mo", "Mo(NH2)F*": "Mo to 4 Mo; F to 1 Mo; N to 1 Mo", "H*": "H to 4 Mo"}, "along_the_path": {"before": {"eV_against_the_top_on_the_structures_mesh": -0.5, "parting_N3–H4_Å": 1.03, "bonded": "Mo to 4 Mo; F to 1 Mo"}, "top": {"eV_against_the_top_on_the_structures_mesh": 0.0, "parting_N3–H4_Å": 1.33, "bonded": "Mo to 4 Mo; F to 1 Mo; N to 1 Mo; H to 1 Mo"}, "after": {"eV_against_the_top_on_the_structures_mesh": -1.68, "parting_N3–H4_Å": 3.03, "bonded": "Mo to 4 Mo; F to 1 Mo; N to 1 Mo; H to 4 Mo"}}, "at_the_top": {"bonds_to_the_slab_Å": {"Mo1–Mo(s)": [2.29, 2.8, 2.81, 2.96], "F2–Mo(s)": [2.16], "N3–Mo(s)": [2.35], "H4–Mo(s)": [1.89]}, "own_bonds_Å": {"Mo1–F2": 2.02, "Mo1–N3": 2.16, "N3–H4": 1.33, "N3–H5": 1.03, "N3–H6": 1.03}, "bader_charge_e": -0.42, "bader_charges_e": {"Mo1": 0.57, "F2": -0.7, "N3": -1.1, "H4": 0.06, "H5": 0.38, "H6": 0.37}, "work_function_eV": {"clean": 4.15, "with_it": 3.63}, "d_band_centre_of_the_bonded_atoms_when_clean_eV": -0.3, "largest_move_of_a_slab_atom_Å": 0.33, "wavenumbers_cm-1": "1118i 103 108 150 195 214 281 300 355 466 481 605 911 1135 1452 1519 3271 3372", "structure_Å": "Mo1 0.00 0.00 1.57; F2 1.56 -1.25 1.91; N3 -1.45 1.52 2.09; H4 -2.09 2.39 1.32; H5 -1.07 2.18 2.78; H6 -2.31 1.10 2.47; Mo(s) -1.12 -1.15 -0.06; Mo(s) 1.67 1.63 -0.27; Mo(s) -1.21 1.77 -0.23; Mo(s) 1.77 -1.23 -0.24"}}, "run_times": ["a search for a fragment's poses with the learned potential PET-MAD (114 atoms): 768 s on 16 vCPUs (AMD EPYC).", "a search for a step's saddles with the learned potential PET-MAD (114 atoms): 2,095 s on 16 vCPUs (AMD EPYC).", "rev-vdW-DF2 search for a saddle and its ends in our DFT code, with the learned potential PET-MAD choosing the steps, 2 runs (114 atoms): 1,537 to 1,662 s each on 16 vCPUs (Intel Xeon).", "rev-vdW-DF2 relaxation of a slab in our DFT code (108 atoms): 56 s on 16 vCPUs (AMD EPYC).", "rev-vdW-DF2 single point on a slab in our DFT code, with a search for lower electronic states, 3 runs (108 to 114 atoms): 31 to 1,487 s each on 16 vCPUs (AMD EPYC, Intel Xeon).", "r²SCAN+rVV10 single point on a slab in our DFT code, with a search for lower electronic states, 2 runs (108 to 114 atoms): 227 to 271 s each on 16 vCPUs (AMD EPYC).", "optB88-vdW single point on a slab in our DFT code, with a search for lower electronic states, 2 runs (108 to 114 atoms): 95 to 173 s each on 16 vCPUs (AMD EPYC, Intel Xeon).", "RPBE single point on a slab in our DFT code, with a search for lower electronic states, 2 runs (108 to 114 atoms): 53 to 122 s each on 16 vCPUs (AMD EPYC, Intel Xeon).", "searches for saddles and their ends with a learned potential, and not DFT (114 atoms): 17 s on one shared H100.", "rev-vdW-DF2 force constants of an adsorbate by finite differences in our DFT code (114 atoms): 1,532 s on 16 vCPUs (Intel Xeon)."]}